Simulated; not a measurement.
{"material": "Pd₅Al with Co on 6 of 20 Pd sites and Bi on 1 of 4 Al sites", "family": "alloyed compounds of solder joints and wire bonds", "design": {"compound": "Pd5Al", "pad_additive": "Co", "pad_percent": 30, "solder_additive": "Bi", "solder_percent": 30}, "method": "r²SCAN with PAW at 550 eV and 0.25 eV of Methfessel–Paxton smearing, on a k-mesh that stands for a block about 54 Å wide (80 Å for cells of up to eight atoms). The cell and atoms are relaxed within their starting symmetry, from a measured structure or a listed one that a learned potential may have relaxed. Additives sit where the learned potential PET-MAD, by relaxing candidates, finds them lowest. The elements and rivals were relaxed beforehand in the same way. Where a crystal has no moments and its bands overlap by under 0.4 eV, its gap is given too, in r²SCAN and HSE06, without spin–orbit coupling.", "check_against_measurements": {"summary": "For plain compounds the change of volume passed its check against diffraction, where differences between two missed by 1.6 percentage points (root mean square, 106 crystals), or 2.1 for those of Fe and Co (19). So did an additive's effect on it in alloys without Fe or Co, missing by 0.8 in 10 series. The heat was compared with calorimetry on 52 crystals, and on 11 additions, whose effects it missed by 3.7 kJ for each mole of atoms, against a bar of 2.5, and the energy above rivals is unchecked.", "properties": {"change of volume": {"bar": "missed, with an error in an additive's effect of 1.01 percentage points in alloys with Fe or Co, the only ones that missed, against a bar of 1 and 1.7 for predicting no change", "least_change_taken_as_resolved": "2.2 percentage points"}, "heat of reaction": {"bar": "missed, with an error in a change of 11 kJ for each mole of atoms, against a bar of 8 and 27 for predicting no change", "least_change_taken_as_resolved": "11.1 kJ/mol of atoms"}}}, "no_result": "The electrons did not reach self-consistency.", "run_times": ["search of arrangements with the learned potential PET-MAD (24 atoms): 227 s on 16 vCPUs (AMD EPYC).", "a step, with no result: 3,346 s on 16 vCPUs (Intel Xeon)."]}